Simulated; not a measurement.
{"property": "adsorption energy beyond DFT", "adsorbate": "MeOH", "adsorbate_name": "methanol", "adsorbate_formula": "CH4O", "surface": "TiN(111), with a full layer of NH in the places of the next N", "series": ["Adsorption of water and the alcohols, ROH, on TiN(111), with a full layer of NH in the places of the next N, changing the group R", "Adsorption of MeOH on NHx-ended nitrides, changing the nitride", "Adsorption of MeOH on TiN(111), changing how the surface is ended"], "definition": "The energy of the slab with one adsorbate, less those of the relaxed clean slab and the free adsorbate, so that a negative one means binding. It has no zero-point, thermal or spin–orbit term.", "slab": "The slab was cut from the bulk crystal, with 7 atomic layers, of which 4 are Ti. The lowest 3 are held at the bulk's places. A held layer of O covers its back. Its cell has 48 Ti, 48 N, 12 H and 12 O, and one adsorbate on one side, which is 1.08 per nm².", "structures": "A value beyond DFT is from single points on r²SCAN+rVV10's lattice and structures, and not at its own minimum. The structure with the adsorbate is the lowest found in which it stays whole, from poses that learned potentials proposed. No atom of it is within bonding distance of the surface. It donates 1 hydrogen bond.", "methods": {"RPA": "Exact exchange and the RPA's correlation on PBEsol's orbitals, with PAW, cutoffs of 570 eV for the orbitals and 200 eV for the response, and the DFT code's own corrections for that cutoff and for the mesh. It takes the whole slab, without spin, in a cell 26 Å high, with a shifted 2×2 mesh, and the free adsorbate in a box. The slab has Fermi–Dirac smearing of 0.1 eV.", "the functionals": "Plane-wave PAW DFT, with a dipole correction and Gaussian smearing of 0.2 eV, extrapolated to none. r²SCAN+rVV10 relaxed the slabs at a cutoff of 570 eV with a shifted 2×2 mesh, and their energies are single points with a shifted 3×3 mesh. rev-vdW-DF2 and vdW-DF2 each relaxed the lowest structure and its references again, with no search of its own (so a looser form may be lower in it) and with the slab scaled to its own lattice, at 510 eV (570 for vdW-DF2). The free adsorbate is in a box, at Γ with 0.01 eV of smearing. The DFT code's cutoffs are the middle of a smooth edge, and its single points have its search for lower electronic states. The slab's runs have no spin."}, "known_errors": {"beyond DFT": "This sort of face and adsorbate is unchecked against measurements. In tests of convergence alone, a finer mesh or a higher response cutoff moved the RPA by 0.01 eV (1%) on average.", "the functionals": "This sort of face wasn't checked against measurements. On others r²SCAN+rVV10 mostly bound small adsorbates too strongly, with mean errors of 23% for atoms, radicals and CO on bare metals, 31% for other molecules there and 41% on bare conducting compounds. Against the RPA on its own structures, on Cu, Ru, Mo and TiN, r²SCAN+rVV10 bound molecules more strongly by 0.42 eV on average (44%, in 38 cases), and atoms and radicals by 0.45 eV (12%, in 17). rev-vdW-DF2 did so by 21% and 13%. In 70 random cases, two searches that were at least as thorough as this one differed by over 0.05 eV in five (by up to 1.2 eV, or about 50%), and in a sixth only one of them found a minimum with the molecule whole. So a lower structure is missed in a few per cent or more. In 25 cases, 1.3 to 2 times the area moved the energy by 0.02 eV on average (1%), and 0.19 at most. On ten metallic faces two more held layers moved CO's and O's energies by 0.06 eV on average (2%), and by 0.13 at most."}, "notes": ["The full, ordered layer is an idealised ending."], "adsorption_energy_eV": {"RPA": -0.32, "r²SCAN+rVV10": -0.44, "rev-vdW-DF2": -0.36, "vdW-DF2": -0.31}, "agreement": "All the methods agree on the sign.", "structure": {"about": "In Å, from the slab's nearest atom, with z along the outward normal.", "cell_ang": [[10.347, 0.0, 0.0], [-5.174, 8.961, 0.0], [0.0, 0.0, 27.0]], "adsorbate": ["C -1.74 0.41 2.13", "O -1.09 1.54 1.58", "H -2.79 0.35 1.82", "H -1.25 -0.53 1.85", "H -1.70 0.51 3.21", "H -1.12 1.46 0.61"], "nearest_atoms_of_the_slab": ["H 0.00 0.00 0.00", "H -2.95 1.71 0.00", "H -0.14 3.19 0.02", "N -0.18 0.12 -0.99", "N -2.78 1.62 -0.99", "N -0.18 3.11 -1.00", "H -2.78 -1.40 0.02", "Ti -1.90 0.13 -2.04", "H -5.38 0.12 0.02", "H -0.17 -2.88 0.02", "Ti 0.68 1.62 -2.07", "Ti -1.90 3.11 -2.07", "N -2.77 -1.38 -0.99", "H 2.38 1.61 0.02", "H -2.76 4.58 0.02", "N -5.36 0.12 -1.00", "N -0.18 -2.87 -1.00", "N 2.40 1.61 -0.99", "N -2.77 4.60 -0.99"]}, "run_times": ["the RPA on PBEsol's orbitals, in the DFT code, 2 runs (120 to 126 atoms): 188 s each on one H200.", "the RPA on PBEsol's orbitals, for the free adsorbate, in the DFT code (6 atoms): 19 s on one H100."]}